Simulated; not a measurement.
{"formula": "BaSn2GeBr8", "space_group": "P2/m", "property": "spin–orbit splittings at the band edges", "method": {"name": "r²SCAN with spin–orbit coupling", "program": "our DFT code", "known_error": "In our tests on 11 semiconductors with no atom heavier than tellurium, r²SCAN's split-off energies were typically 5% under the measured ones (in Carrier and Wei, arXiv:cond-mat/0403409), while its gaps are usually too narrow, and its spin splittings have had only one test against measurement (Sakano et al., arXiv:1205.3005)."}, "notes": ["The bands, and so the gap, were made self-consistent with spin–orbit coupling, with no atom moved.", "The crystal has an inversion, which with time reversal keeps every level twofold, so no band's spins are split.", "Coordinates of k are in the reciprocal axes of the conventional cell.", "The remaining notes are on the crystal's structure and ground state.", "The gap of a halide in r²SCAN+rVV10 is typically 25 to 35% too narrow, by our tests."], "structure": {"cell": {"a": 6.759, "b": 8.882, "c": 6.979, "beta": 90.54}, "sites": [["Ba", "1a", 0, 0, 0], ["Sn", "2l", 0.5, 0.264, 0.5], ["Ge", "1b", 0, 0.5, 0], ["Br", "2m", 0.2588, 0, 0.6228], ["Br", "2n", 0.2356, 0.5, 0.6654], ["Br", "4o", 0.2525, 0.28, 0.1491]], "relaxed_in": "r²SCAN+rVV10", "starting_structure": "a calculated one from the Alexandria database"}, "values": {"r²SCAN_gap_without_the_coupling_eV": 1.98, "r²SCAN_gap_with_the_coupling_eV": 1.93, "valence_top_at": "zone-boundary point k = (0, 0.5, 0)", "conduction_bottom_at": "near k = (0.19, 0, −0.03)", "valence_spin_splitting_meV": 0, "valence_spin_splitting_coefficient_α_eV_Å": 0, "conduction_spin_splitting_meV": 0, "conduction_spin_splitting_coefficient_α_eV_Å": 0}, "ground_state": {"method": "r²SCAN+rVV10", "program": "our DFT code", "energy_above_hull_meV_per_atom": 81, "magnetic_order": "none"}, "repeats": [{"of": "a study of the band edges with spin–orbit coupling", "report": ["VASP calculated the crystal again in r²SCAN with spin–orbit coupling, self-consistently and with no atom moved. VASP's levels were taken at the k-points of our DFT code's edges. The bands without the coupling are our DFT code's.", "Band gap with the coupling: 1.94 eV, indirect, from the zone-boundary point k = (0, 0.5, 0) to a point near k = (0.19, 0, −0.03). Here k is in the reciprocal axes of the conventional cell.", "Without the coupling, neither edge is a threefold level that lies clear of the other bands, so no split-off energy is given.", "The crystal has an inversion, which with time reversal keeps every level twofold, so no band's spins are split."]}], "notes_on_the_results": {"notes": ["Without the coupling, neither edge is a threefold level that lies clear of the other bands, so no split-off energy is given."]}, "run_times": {"this_property": ["Our DFT code, r²SCAN single point, 2 runs (12 atoms): 13 s (24 k-points) and 27 s (96 k-points) on 4 vCPUs (Intel Xeon).", "Our DFT code, r²SCAN single point with band energies (12 atoms, 24 k-points, bands at 72 k-points): 12 s on 16 vCPUs (Intel Xeon).", "Our DFT code, r²SCAN single point with band energies, 3 runs (12 atoms, 24 k-points): from 16 s (bands at 10 k-points) to 25 s (bands at 36 k-points) on 4 vCPUs (Intel Xeon), summing to 59 s.", "Our DFT code, r²SCAN+SOC single point with band energies (12 atoms, 24 k-points, with a search for the band edges over many further k-points): 26 s on 16 vCPUs (Intel Xeon).", "Together these used 17 vCPU-minutes."]}}